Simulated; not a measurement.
{"formula": "ZnSb2F12", "space_group": "P-1", "property": "Seebeck coefficient against doping and temperature", "of": {"carriers": "electrons"}, "method": {"name": "Boltzmann equation at a constant relaxation time, on r²SCAN's bands with spin–orbit coupling and without rVV10", "program": "The DFT code and BoltzTraP2 26.3.1", "known_error": "In our only tests with gaps over 1 eV in r²SCAN, on three oxides and TiCoSb, whose gaps reach 2.2 eV, it fell short of all 14 measured coefficients, typically by a third. Our checks add no k-points between the lines that a note describes, so a value can occasionally be off by several times what they show, above all where many bands cross near an edge, as in a supercell."}, "notes": ["Each mass is that of one parabolic band with as many electrons and the same conductivity or Seebeck coefficient.", "The values without an axis are for grains of all orientations side by side. In so low a symmetry the axes are the conductivity's principal ones, which are found anew at each doping and temperature.", "While one sign of carrier conducts, the coefficient depends on how the relaxation time changes with energy, and not on its length. The second set of values has scattering in proportion to the density of states, which in doped crystals missed measurements by more, nearly always falling short, and sometimes had the wrong sign.", "The highest power factor is sought among the dopings of 10¹⁷ to 10²¹ per cm³ that give the coefficient the carriers' own sign, and leave the Fermi level within 0.5 eV of the gap.", "Doping only moves the Fermi level in the static crystal's bands, which is crude at 10²¹ per cm³. Phonon drag and polarons are left out, and whether the crystal can be so doped or so heated isn't calculated.", "The remaining notes are on the crystal's structure and ground state.", "The gap of a halide in r²SCAN+rVV10 is typically 25 to 35% too narrow, by our tests."], "values": {"net_doping_per_cm3": [1e+18, 1e+19, 1e+20, 1e+21], "seebeck_coefficient_microvolt_per_K": {"300 K": [-443, -250, -90, -20], "600 K": [-534, -337, -155, -39], "900 K": [-587, -390, -200, -58]}, "seebeck_coefficient_with_scattering_by_density_of_states_microvolt_per_K": {"300 K": [-398, -207, -60, -6], "600 K": [-485, -289, -113, -16], "900 K": [-535, -338, -152, -27]}, "seebeck_coefficient_by_axis_microvolt_per_K": {"best conducting": {"300 K": [-444, -250, -91, -25], "600 K": [-536, -339, -158, -48], "900 K": [-591, -394, -205, -68]}, "second": {"300 K": [-444, -250, -91, -25], "600 K": [-535, -339, -157, -47], "900 K": [-590, -393, -204, -67]}, "third": {"300 K": [-442, -249, -88, -2], "600 K": [-530, -334, -150, -11], "900 K": [-578, -380, -189, -22]}}, "conductivity_over_relaxation_time_1e18_per_ohm_m_s": {"300 K": [0.041, 0.41, 3.9, 30], "600 K": [0.039, 0.39, 3.8, 29], "900 K": [0.037, 0.37, 3.6, 28]}, "conductivity_over_relaxation_time_by_axis_1e18_per_ohm_m_s": {"best conducting": {"300 K": [0.045, 0.45, 4.3, 37], "600 K": [0.043, 0.43, 4.2, 36], "900 K": [0.042, 0.42, 4.1, 36]}, "second": {"300 K": [0.041, 0.41, 3.9, 33], "600 K": [0.039, 0.39, 3.8, 32], "900 K": [0.038, 0.38, 3.7, 32]}, "third": {"300 K": [0.037, 0.36, 3.5, 20], "600 K": [0.035, 0.34, 3.3, 19], "900 K": [0.032, 0.32, 3.1, 17]}}, "fermi_level_above_the_conduction_band_bottom_eV": {"300 K": [-0.07, 0.0, 0.11, 0.46], "600 K": [-0.19, -0.07, 0.09, 0.46], "900 K": [-0.34, -0.16, 0.05, 0.45]}, "conductivity_mass_in_electron_masses": {"300 K": [0.69, 0.69, 0.72, 0.95], "600 K": [0.72, 0.72, 0.74, 0.97], "900 K": [0.75, 0.76, 0.78, 1.0]}, "seebeck_mass_in_electron_masses": {"300 K": [0.68, 0.68, 0.69, 0.66], "600 K": [0.68, 0.69, 0.69, 0.66], "900 K": [0.69, 0.69, 0.69, 0.66]}, "highest_power_factor_over_relaxation_time_1e10_W_per_m_K2_s": {"300 K": 3.4, "600 K": 9.2, "900 K": 16}, "doping_at_that_power_factor_per_cm3": {"300 K": 5e+19, "600 K": 1e+20, "900 K": 2e+20}, "seebeck_coefficient_at_that_power_factor_microvolt_per_K": {"300 K": -133, "600 K": -137, "900 K": -145}, "gap_of_these_bands_eV": 5.06}, "structure": {"cell": {"a": 4.925, "b": 5.368, "c": 8.499, "alpha": 74.48, "beta": 89.79, "gamma": 62.98}, "sites": [["Zn", "1a", 0, 0, 0], ["Sb", "2i", 0.2621, 0.5117, 0.7331], ["F", "2i", -0.0002, 0.7324, 0.8714], ["F", "2i", 0.036, 0.2588, 0.4489], ["F", "2i", 0.068, 0.2632, 0.8011], ["F", "2i", 0.4539, 0.7454, 0.7134], ["F", "2i", 0.4595, 0.7435, 0.061], ["F", "2i", 0.4606, 0.7447, 0.3698]], "relaxed_in": "r²SCAN+rVV10", "starting_structure": "a guess, made by putting other elements into another crystal's structure, and relaxing or resizing it with learned potentials"}, "ground_state": {"method": "r²SCAN+rVV10", "program": "dft", "energy_above_hull_meV_per_atom": 0, "magnetic_order": "none"}, "notes_on_the_results": {"notes": ["The bands have a gap of 5.06 eV, against a gap of 5.06 eV without spin–orbit coupling.", "Within 0.3 eV of their bottom, the conduction bands have minima at Γ (one valley).", "The sums count the calculated bands' states within 1.2 eV of the band edges, with BoltzTraP2's limit on the Fermi function's argument (fd._FD_XMAX) set to 60. For the second set, our script finds the mean squared velocity at each energy in bins of 0.005 meV, on up to eight randomly shifted k-meshes.", "BoltzTraP2 interpolated the bands from 738 k-points that symmetry leaves distinct, and misses further points near the edges by about 1 meV. The crystal's lattice planes lie up to 8.1 Å apart, so each k-point near a band edge was put on a line of 16 across the zone, at right angles to those planes. As a check, the sums were repeated with lines of half as many, and with a Fourier series that is smoother from one line to the next, each time with other random shifts. That changes the given tables of Seebeck coefficients and conductivities by 1% or less, with a coefficient's size taken as at least 86 μV/K and at most 500."]}, "run_times": {"this_property": ["r²SCAN single point (15 atoms, 60 k-points): 10 s on 4 vCPUs (AMD EPYC).", "r²SCAN single point (15 atoms, 224 k-points): 10 s on 16 vCPUs (AMD EPYC).", "r²SCAN single point with band energies, 2 runs (15 atoms, 60 k-points): 9 s (bands at 44 k-points) and 13 s (bands at 192 k-points) on 16 vCPUs (AMD EPYC).", "r²SCAN+SOC single point with band energies, 3 runs (15 atoms, 60 k-points): from 18 s (bands at 7 k-points) to 43 s (bands at 126 k-points) on 16 vCPUs (Intel Xeon), summing to 96 s.", "r²SCAN+SOC single point with band energies, 3 runs (15 atoms, 60 k-points, bands at 179 k-points): 57 s to 2.1 min each on 16 vCPUs (Intel Xeon), summing to 4.7 min.", "BoltzTraP2, band interpolation and Boltzmann transport, 3 runs (15 atoms, 20 bands): from 44 s (398 irreducible k-points) to 48 s (738 irreducible k-points) on 4 vCPUs (AMD EPYC), summing to 2.3 min.", "BoltzTraP2, band interpolation and search for valleys (15 atoms, 20 bands, 207 irreducible k-points): 4 s on 4 vCPUs (AMD EPYC).", "Together these used 2.0 vCPU-hours."]}}